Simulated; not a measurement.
{"formula": "RbTl2TaCl8", "space_group": "P2/m", "property": "orbital make-up of the electronic states", "method": {"name": "r²SCAN+rVV10, with Löwdin's projections of the states", "program": "our DFT code", "known_error": "In our tests on 61 crystals, our DFT code and VASP agreed within 0.05 eV on a centre and 1 point on a share nine times in ten, but another choice of orbitals often changes a share by 10 to 60% of itself, and typically moves a centre by 0.1 eV, or by 0.3 for an early metal's d and 0.7 for a metal's p."}, "notes": ["Our DFT code projects the states on free atoms' orbitals, made orthogonal by Löwdin's method, and our own script averages over energy, so counts and shares are approximate.", "A shell's centre is the mean energy of the middle 80% of its filled states, over all its element's atoms, and its marks are the means around their 10% and 90% points. Its count includes its share of the bonds, so a formally empty shell has one too.", "Energies are from the valence-band top, and states are counted down to −17 eV. A shell may have gaps between its marks, so its centre is a mean and needn't be a level. Weight in a distant band can pull a mark far out, and the centre too.", "The shares of the highest filled and the lowest empty state are means over any states that are degenerate with them. Those within 0.3 eV can differ, since a flatter band nearby can outweigh that state.", "The rest of the states lies in shells that aren't named, such as most elements' outer s, or in no orbital, as between the atoms. Most metals' empty p shells aren't projected on, so their neighbours' counts and shares take in part of that weight.", "These states are calculated without spin–orbit coupling, which would split Rb 4p, Ta 5d and Tl 6p.", "The remaining notes are on the crystal's structure and ground state.", "The gap of a halide in r²SCAN+rVV10 is typically 25 to 35% too narrow, by our tests."], "caution": "The crystal's structure or ground state is in some doubt; see the notes after the results.", "structure": {"cell": {"a": 5.801, "b": 9.441, "c": 7.208, "beta": 109.33}, "sites": [["Rb", "1a", 0, 0, 0], ["Tl", "2l", 0.5, 0.2304, 0.5], ["Ta", "1b", 0, 0.5, 0], ["Cl", "2m", 0.4048, 0, 0.7296], ["Cl", "2n", 0.4114, 0.5, 0.1935], ["Cl", "4o", 0.0698, 0.321, 0.7934]], "relaxed_in": "r²SCAN+rVV10", "starting_structure": "a calculated one from the Alexandria database"}, "values": {"filled_shells": {"Rb 4p": {"electrons_per_atom": 6.0, "centre_eV": -9.59, "lower_mark_eV": -9.7, "upper_mark_eV": -9.5}, "Tl 6s": {"electrons_per_atom": 1.9, "centre_eV": -3.24, "lower_mark_eV": -5.0, "upper_mark_eV": -0.3}, "Tl 6p": {"electrons_per_atom": 0.8, "centre_eV": null, "lower_mark_eV": null, "upper_mark_eV": -0.7}, "Ta 5d": {"electrons_per_atom": 3.3, "centre_eV": null, "lower_mark_eV": null, "upper_mark_eV": -3.0}, "Cl 3p": {"electrons_per_atom": 5.4, "centre_eV": -2.6, "lower_mark_eV": -4.7, "upper_mark_eV": -1.0}}, "shares_within_0.3_eV_of_the_valence_band_top_percent": {"Cl 3p": 65, "Tl 6s": 27, "Tl 6p": 5, "Ta 5d": 2, "the rest": 1}, "shares_within_0.3_eV_of_the_conduction_band_bottom_percent": {"Ta 5d": 69, "Cl 3p": 24, "Tl 6p": 3, "the rest": 4}, "shares_of_the_highest_filled_state_percent": {"Cl 3p": 68, "Tl 6s": 27, "Tl 6p": 3, "the rest": 1}, "shares_of_the_lowest_empty_state_percent": {"Ta 5d": 71, "Cl 3p": 19, "Tl 6p": 7, "the rest": 3}}, "ground_state": {"method": "r²SCAN+rVV10", "program": "our DFT code", "energy_above_hull_meV_per_atom": 80, "magnetic_order": "none"}, "notes_on_the_results": {"notes": ["Part of Tl 6p lies far down, among the s bands, which pull its lower mark down to −14.7 eV, and can pull its centre too, which comes out at −4.83 eV, so neither is given as a value.", "Part of Ta 5d lies far down, among the s bands, which pull its lower mark down to −13.2 eV, and can pull its centre too, which comes out at −5.03 eV, so neither is given as a value.", "The highest energy at which Rb 4p holds most of the states is −9.42 eV, and the next band begins 3.90 eV above that.", "The remaining notes are on the crystal's structure and ground state.", "The crystal's strongest bonds, judged by their lengths, formed layers before its relaxation, and now form a three-dimensional network."]}, "run_times": {"this_property": ["Our DFT code, r²SCAN+rVV10 single point with density of states (12 atoms, 60 k-points, 480-point k-mesh for the density of states): 41 s on 16 vCPUs (Intel Xeon)."]}}